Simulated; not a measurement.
{"formula": "V3O7", "space_group": "Pmmn", "property": "magnetic ground state among collinear orders", "method": {"name": "r²SCAN+U+rVV10 (U = 1 eV on V)", "program": "dft", "known_error": "On oxides and halides with a U in our tests, it told rightly whether a magnet has a net moment or is an antiferromagnet in 158 of 184, missed measured ordered moments by 0.3 μB on average, and gave an order to 10 of 11 that really have none. Its competing phases and elements may have used one too. Put on one zero, their energies agreed within 0.13 meV per atom in nine of ten, but about one magnetic run in fifty ended in another state."}, "notes": ["The moments are spins alone, and a site's is that within a sphere whose radius is about 0.4 of its atom's shortest bond.", "A label such as V1 counts that element's sites, in the structure's order.", "A U can give moments to a compound with one d electron that really has none, as it does the metal SrVO₃, and VO₂, whose ions really pair."], "caution": "Some of these results are doubtful; see the notes after them.", "values": {"magnetic_order": "ferromagnetic", "kind_of_order_is_decided_in_this_method": false, "net_moment_μB_per_formula_unit": 1.0, "magnetisation_T": 0.097, "site_moments_μB": {"V1": 0.67, "V2": 0.04, "O1": -0.12}, "list_of_orders": [{"order": "parallel spins", "energy_meV_per_magnetic_atom": 0}, {"order": "spins opposed in all of the V1–V1 pairs at 4.20 Å, none at 5.39 Å and none at 6.06 Å", "energy_meV_per_magnetic_atom": 0.3}, {"order": "spins opposed in none of the V1–V1 pairs at 4.20 Å, all at 5.39 Å and half at 6.06 Å", "energy_meV_per_magnetic_atom": 0.6}, {"order": "spins opposed in all of the V1–V1 pairs at 4.20 Å, all at 5.39 Å and half at 6.06 Å", "energy_meV_per_magnetic_atom": 0.6}]}, "structure": {"origin_choice": 2, "cell": {"a": 5.393, "b": 10.659, "c": 4.196}, "sites": [["V", "2a", 0.25, 0.25, 0.119], ["V", "4e", 0.25, 0.5234, 0.8878], ["O", "2a", 0.25, 0.25, 0.4977], ["O", "4e", 0.25, 0.5294, 0.5128], ["O", "8g", 0.0206, 0.1144, 0.9989]], "relaxed_in": "r²SCAN+U+rVV10 (U = 1 eV on V)", "starting_structure": "a calculated one from the Alexandria database"}, "ground_state": {"method": "r²SCAN+U+rVV10", "program": "dft", "energy_above_hull_meV_per_atom": 40}, "notes_on_the_results": {"notes": ["By their coarse meshes of k-points, the list's energies can be several meV off.", "The lowest orders that were compared lie within 1 meV per magnetic atom of each other, so in this method the crystal would order only below about 10 K, if at all, unless other pairs of spins couple more strongly.", "Another structure of this formula, one from the Materials Project in space group C2/c, lies 36 meV per atom below the crystal.", "The magnetic order is undecided, since the lowest states are too close to rank with confidence. One of them has opposed spins and no net moment, and the values are for another.", "This is the lowest state found from 14 collinear starts. The list's distances and energies, per magnetic atom, are from rougher runs with fewer k-points, on the structure relaxed from parallel spins. With the full k-points, and relaxed only where that promised a gain, the best other state lies 0.3 meV per magnetic atom higher. In the rougher runs, an opposed order at +0.6 meV per magnetic atom has a gap in r²SCAN+U+rVV10 that is 0.10 eV wider than parallel spins'. The list leaves out further states, from +0.6 up. The atoms that count as magnetic here are 1/3 of the V.", "The electrons with a U may settle in several states, and this is the lowest that a search found in this cell."]}}